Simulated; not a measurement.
{"formula": "HfZrCo4", "space_group": "F-43m", "property": "magnetic ground state among collinear orders", "method": {"name": "r²SCAN", "program": "dft", "known_error": "On metals of V to Ni other than oxides and halides in our tests, it told rightly whether a magnet has a net moment or is an antiferromagnet in 82 of 96, made strong magnets' net moments 14% too large on average, and gave moments to 13 of 22 that have no magnetic order. Its competing phases and elements may have used any of our builds. Put on one zero, their energies agreed within 0.13 meV per atom in nine of ten, but about one magnetic run in fifty ended in another state."}, "notes": ["The moments are spins alone, and a site's is that within a sphere whose radius is about 0.4 of its atom's shortest bond.", "The values with spin–orbit coupling rest on a further run, with no atom moved and the spins started along c. All the others leave it out.", "The polarisation is averaged over about 0.1 eV.", "Moments that are too large can reverse the polarisation's sign, as they do in iron.", "r²SCAN puts the magnetic metals Cr, Fe and Co too low in energy beside many of their compounds, so one that has been made can seem unstable, most of all where that element is among its competing phases.", "In our tests r²SCAN made most magnetic metals' net moments too large, a few by over half. A weak moment can be several times too large, and even a large one may not be real."], "caution": "Some of these results are doubtful; see the notes after them.", "structure": {"cell": {"a": 6.919}, "sites": [["Hf", "4a", 0, 0, 0], ["Zr", "4c", 0.25, 0.25, 0.25], ["Co", "16e", 0.6252, 0.6252, 0.6252]], "relaxed_in": "r²SCAN", "starting_structure": "a calculated one from the Alexandria database"}, "values": {"magnetic_order": "ferromagnetic", "kind_of_order_is_decided_in_this_method": true, "net_moment_μB_per_formula_unit": 4.06, "magnetisation_T": 0.57, "site_moments_μB": {"Hf": -0.29, "Zr": -0.34, "Co": 1.36}, "spin_polarisation_at_fermi_level_percent": 21, "with_spin_orbit": {"sizes_of_spin_moments_μB": {"Hf": 0.29, "Zr": 0.33, "Co": 1.36}, "net_spin_moment_μB_per_formula_unit": 4.03}, "without_it_on_the_same_k_points": {"sizes_of_spin_moments_μB": {"Hf": 0.29, "Zr": 0.34, "Co": 1.36}, "net_spin_moment_μB_per_formula_unit": 4.02}, "list_of_orders": [{"order": "parallel spins", "energy_meV_per_magnetic_atom": 0}, {"order": "spins opposed in 1/4 of the Co–Co pairs at 2.45 Å and half at 4.24 Å", "energy_meV_per_magnetic_atom": 63}, {"order": "spins opposed in 1/3 of the Co–Co pairs at 2.45 Å and 2/3 at 4.24 Å", "energy_meV_per_magnetic_atom": 96}, {"order": "spins opposed in 2/3 of the Co–Co pairs at 2.45 Å and 1/3 at 4.24 Å", "energy_meV_per_magnetic_atom": 121}]}, "ground_state": {"method": "r²SCAN", "program": "dft", "energy_above_hull_meV_per_atom": 37}, "notes_on_the_results": {"notes": ["By their coarse meshes of k-points, the list's energies can be several meV off.", "The opposed moments on Hf and Zr are too small to count in the order's name, and over 0.5 μB they would make it ferrimagnetic.", "This is the lowest state found from nine collinear starts. The list's distances and energies, per Co, are from rougher runs with fewer k-points, on the structure relaxed from parallel spins. With the two compared states relaxed and with the full k-points, the best other state lies 56 meV per Co higher. The list leaves out further states, from +121 up."]}}